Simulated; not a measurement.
{"formula": "BiPO4", "space_group": "P2_1/m", "property": "elastic stiffness", "method": {"name": "r²SCAN, from the stresses under strains of about 1% with the atoms relaxed, at 0 K", "program": "dft", "known_error": "In our tests of r²SCAN on semiconductors and insulators without moments, the bulk modulus was typically 6% from the measured one (167 crystals), and the shear modulus 4%, mostly too high (57)."}, "notes": ["The constants are the independent ones, in Voigt's notation, with x along a and y in the plane of a and b.", "The first three moduli are a polycrystal's, as Hill's means of Reuss's and Voigt's bounds, and they give the sound speeds and the Debye temperature. The hydrostatic bulk modulus is a single crystal's, in the limit of zero pressure. The minimum conductivity is Cahill's estimate of what vibrations alone would carry in the same solid fully disordered, at high temperature, and isn't the crystal's.", "An elastically stable crystal can still have unstable vibrations.", "The values leave out spin–orbit coupling.", "The remaining notes are on the crystal's structure and ground state.", "With spin–orbit coupling a gap in r²SCAN is usually too narrow, so it needn't be nearer the real one than the gap without."], "caution": "Some of these results are doubtful; see the notes after them.", "structure": {"cell": {"a": 4.729, "b": 7.104, "c": 4.883, "beta": 96.69}, "sites": [["Bi", "2e", 0.1628, 0.25, 0.1396], ["P", "2e", 0.6934, 0.25, 0.6258], ["O", "2e", 0.3676, 0.25, 0.6048], ["O", "2e", 0.764, 0.25, 0.3238], ["O", "4f", 0.174, 0.5801, 0.2095]], "relaxed_in": "r²SCAN", "starting_structure": "a measured one from the Crystallography Open Database"}, "values": {"bulk_modulus_GPa": 61.5, "shear_modulus_GPa": 36.6, "young_modulus_GPa": 91.6, "poisson_ratio": 0.25, "elastically_stable": true, "elastic_constants_GPa": {"C11": 91.4, "C12": 34.0, "C13": 36.0, "C22": 183, "C23": 42.7, "C33": 112, "C44": 37.9, "C55": 68.7, "C66": 20.2, "C15": 16.7, "C25": 15.3, "C35": 35.5, "C46": 13.8}, "density_g_per_cm3": 6.2, "hydrostatic_bulk_modulus_GPa": 54.9, "bulk_modulus_bounds_GPa": [54.9, 68.0], "shear_modulus_bounds_GPa": [29.6, 43.6], "universal_anisotropy_index": 2.6, "bulk_over_shear_modulus": 1.68, "young_moduli_along_x_y_z_GPa": [76.9, 162, 81.6], "linear_compressibilities_along_x_y_z_per_TPa": [8.22, 2.78, 7.22], "longitudinal_sound_speed_km_per_s": 4.22, "transverse_sound_speed_km_per_s": 2.43, "mean_sound_speed_km_per_s": 2.7, "debye_temperature_K": 337, "minimum_lattice_thermal_conductivity_W_per_m_K": 0.89}, "measured": ["Measured on BiPO4 (monazite-type monoclinic (phase II), P21/c): bulk modulus 101 GPa (300 K, high-pressure powder XRD).", "Measured: density 6.323 g/cm³."], "ground_state": {"method": "r²SCAN", "program": "dft", "energy_above_hull_meV_per_atom": 0, "magnetic_order": "none"}, "notes_on_the_results": {"notes": ["The crystal is so anisotropic that its polycrystal's shear modulus, and what follows from that, is only a rough guide.", "The remaining notes are on the crystal's structure and ground state.", "Without spin–orbit coupling, a wide gap in r²SCAN of an oxide of Bi is typically within about 10% of the measured edge of absorption."]}, "run_times": {"this_property": ["r²SCAN relaxation in a fixed cell for the elastic constants, 9 runs (12 atoms, 108 k-points): from 8 s (2 steps) to 30 s (6 steps) on 16 vCPUs, summing to 2.1 min."]}}